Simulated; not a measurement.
{"formula": "CuCoPtS4", "space_group": "Imma", "property": "Bader charges", "method": {"name": "r²SCAN, with Bader's analysis of the density", "program": "our DFT code", "known_error": "In our tests on over 100 crystals, our DFT code's and VASP's mean charges of an element differed by 0.01 e in the median, and by about 0.3 e at most, in perchlorates, where our DFT code's match a calculation with all the electrons."}, "notes": ["Sites are numbered by element in the order of the structure's list, and are given only where an element's atoms differ by 0.05 e or more.", "A Bader charge is not an oxidation state: in a salt it's usually smaller, and in an alloy it also counts how the atoms share the space.", "Our own script averages the atoms' charges, and gives any maximum of the density on a bond between two like atoms of a non-metal or metalloid to those atoms.", "The values leave out spin–orbit coupling.", "The remaining notes are on the crystal's structure and ground state.", "r²SCAN puts Cu's and Ag's filled d levels too high, so such a compound's gap is typically 0.6 to 1.1 eV too narrow, and can close."], "values": {"mean_charges_e": {"Cu": 0.58, "Co": 0.83, "Pt": 0.54, "S": -0.49}, "charges_of_unlike_sites_e": {"S1": -0.54, "S2": -0.44}, "mean_basin_volumes_Å3": {"Cu": 14.0, "Co": 9.2, "Pt": 15.5, "S": 18.9}}, "structure": {"cell": {"a": 6.775, "b": 6.952, "c": 9.717}, "sites": [["Cu", "4e", 0, 0.25, 0.6305], ["Co", "4c", 0.25, 0.25, 0.25], ["Pt", "4a", 0, 0, 0], ["S", "8h", 0, 0.0297, 0.2445], ["S", "8i", 0.2369, 0.25, 0.0171]], "relaxed_in": "r²SCAN", "starting_structure": "a calculated one from the Alexandria database"}, "ground_state": {"method": "r²SCAN", "program": "our DFT code", "energy_above_hull_meV_per_atom": 0, "magnetic_order": "none"}, "run_times": {"this_property": ["Our DFT code, r²SCAN single point with Bader charges (14 atoms, 192 k-points): 30 s on 4 vCPUs (AMD EPYC)."]}}